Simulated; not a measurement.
{"formula": "MgCu4In", "space_group": "F-43m", "property": "surface energy and work function", "of": {"face": "(1 1 0)", "termination": "half a plane of Cu, with MgCu2In at 1.23 Å beneath it as cut"}, "method": {"name": "r²SCAN on a slab", "program": "dft", "known_error": "In our r²SCAN tests, work functions were 0.2 eV too low on average and up to 0.7 (37 faces of 16 crystals), and five elements' mean surface energies within 21% of measurement; compounds' are untested."}, "notes": ["The surface stress is rough: in our test on one face of a metal, it went from 0.8 to 1.9 N/m with the mesh and the thickness.", "The cut leaves half of one plane on each side, and a face that ends in a whole plane can have very different values.", "The cut breaks 23.2 Cu–In (2.90 Å), 17.4 Cu–Cu (2.48 Å), 17.4 Mg–Cu (2.90 Å) and 5.8 Mg–In (3.03 Å) bonds per nm², for the two new faces together.", "The slab is bare and stoichiometric. A learned potential (PET-OMat) chose its cut and starting positions, from which r²SCAN relaxed it. A reconstruction may have been missed, and no other thickness was tried."], "structure": {"cell": {"a": 6.987}, "sites": [["Mg", "4a", 0, 0, 0], ["Cu", "16e", 0.6253, 0.6253, 0.6253], ["In", "4c", 0.25, 0.25, 0.25]], "relaxed_in": "r²SCAN", "starting_structure": "a calculated one from the Materials Project", "slab": {"atoms": 30, "thickness_A": 12.4, "surface_cell": {"a": 4.94, "b": 6.99, "gamma": 90.0}}}, "values": {"surface_energy_J_per_m2": 1.39, "work_function_eV": 4.17, "tensile_surface_stress_averaged_over_directions_N_per_m": 0.8, "outer_atoms_move_out_from_slab_middle_A": {"Cu": -0.26}}, "ground_state": {"method": "r²SCAN", "program": "dft", "energy_above_hull_meV_per_atom": 0, "magnetic_order": "none"}, "notes_on_the_results": {"notes": ["Another cut of this face gives 1.39 J/m², as the mean of its two sides."]}, "run_times": {"this_property": ["The learned potential PET-OMat, first guess at the structure, which DFT may not use (6 atoms): 13 s on 4 vCPUs (AMD EPYC).", "The learned potential PET-OMat, screening and relaxations of candidate slabs, 3 runs (at most 112 atoms): from 41 s (1 face) to 3.0 min (7 faces) on 16 vCPUs, summing to 4.6 min.", "r²SCAN relaxation in a fixed cell, 6 runs (cell with vacuum, 4 steps): from 27 s (24 atoms, 64 k-points) to 75 s (30 atoms, 48 k-points) on 16 vCPUs (AMD EPYC), summing to 5.1 min.", "r²SCAN single point, 7 runs: from 29 s (24 atoms, 121 k-points, cell with vacuum) to 86 s (30 atoms, 88 k-points, cell with vacuum) on 16 vCPUs (AMD EPYC), summing to 6.1 min.", "r²SCAN single point, 3 runs (6 atoms): from 92 s (2,057 k-points) to 3.1 min (2,376 k-points) on 4 vCPUs (AMD EPYC), summing to 6.2 min.", "Together these used 4.6 vCPU-hours.", "These runs were for 6 cuts of its faces together."]}}